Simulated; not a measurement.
{"formula": "NaZnP", "space_group": "P4/nmm", "property": "point defect", "of": {"defect": "Mg on Na's site"}, "method": {"name": "r²SCAN supercell at one k-point, searched from several starting structures in PBEsol, corrected for its size, and set against HSE06's band edges", "program": "VASP 6.6.1, with our DFT code for the band edges and the permittivity, and pydefect 0.10.1 for the correction"}, "notes": ["Charges from +1 to −1 were calculated, in a supercell of 48 atoms whose images lie 10.6 Å apart. There, at one mean-value k-point, away from Γ, VASP relaxed ten defect structures with PBEsol, and then, with r²SCAN, the best at each charge that the defect held. A relaxation stops, often at its first step in the second functional, once it is predicted to gain under 4 meV more in the first or 8 meV in the second, and that gain is counted. One that runs out of steps may have up to 50 meV left. The size correction (after Kumagai and Oba) uses a static permittivity of 10.8 to 18.2 by axis.", "Only the nearest neighbours are listed, so longer bonds may be left out.", "The remaining notes are on the crystal's structure and ground state.", "A real form can lie above another if it is made at high pressure or temperature. DFT can also misrank two forms, as r²SCAN puts rutile above anatase, and hcp Co above bcc.", "The gap in r²SCAN is typically 20 to 30% too narrow, by our tests."], "caution": "Some of these results are doubtful; see the notes after them.", "values": {"host_band_gap_eV": 1.77, "stable_charges": [1, 0], "transition_levels": [{"charges": "+1/0", "above_valence_band_eV": 1.75, "below_conduction_band_eV": 0.02, "kind": "shallow donor"}], "formation_energy_with_fermi_level_at_valence_band_top_eV": {"+1": 0.15, "0": 1.9}, "formation_energy_with_fermi_level_in_mid_gap_eV": 1.03, "growth_for_these_energies": {"favours_the_defect": "most", "chemical_potentials_from_elements_at_0_K_eV": {"Mg": -0.88, "Na": -0.82}, "in_equilibrium_with": ["solid Mg₃P₂ from the Materials Project", "solid NaZn₁₃ from the Materials Project", "solid MgZn₂P₂ (structure by analogy)"]}}, "structure": {"origin_choice": 2, "cell": {"a": 4.03, "c": 6.864}, "sites": [["Na", "2c", 0.25, 0.25, 0.3552], ["Zn", "2a", 0.75, 0.25, 0], ["P", "2c", 0.25, 0.25, 0.7886]], "relaxed_in": "r²SCAN", "starting_structure": "a calculated one from the Materials Project"}, "ground_state": {"method": "r²SCAN", "program": "our DFT code", "energy_above_hull_meV_per_atom": 21, "magnetic_order": "none"}, "notes_on_the_results": {"notes": ["Aligned by the mean electrostatic potential, HSE06's valence-band top lies 0.28 eV below r²SCAN's, and its conduction-band bottom 0.27 eV above r²SCAN's, whose gap is 1.21 eV with the supercell's settings. Unless it is said below, a deep level stays put while those edges move, so its depth changes by that edge's shift.", "The level (+1/0) is shallow: no deeper state of its electron was found by a search that began in PBEsol, and a hydrogen-like model with a calculated band mass of 0.27 free-electron masses binds it by roughly 0.016 eV.", "At a charge of +1, it has 5 P at 2.88 to 2.93 Å, 4 Zn at 3.12 Å and 4 Na at 3.56 Å, where Na had 5 P at 2.97 to 3.02 Å, 4 Zn at 3.16 Å and 4 Na at 3.47 Å.", "At a charge of −1 the extra electrons spread widely from each of the search's usual starting structures that settled in PBEsol, whose conduction band lies too low. So four distorted starting structures were relaxed again at a k-point where that band lies 0.22 eV higher. None gave a settled structure with those electrons localised in the gap. A DX centre isn't ruled out.", "With the Fermi level at the valence-band top, the formation energy is 4.25 eV at a charge of −1. By these runs that charge is never stable, and in a larger cell the defect may not keep it.", "The remaining notes are on the crystal's structure and ground state.", "The crystal lies 21 meV per atom above another structure of this formula, one built by analogy with a form of KZnP, in space group P6_3/mmc."], "on_the_method": {"known_error": "Twenty donors' levels were 0.15 eV from measured ones on average, but the seven deeper than 0.1 eV were 0.4 off and the worst 1.4; formation energies were 0.5 eV off for Schottky and Frenkel pairs, nearly all in halides, and a like calculation of neutral oxygen vacancies was 0.8 eV off."}}, "run_times": {"this_property": ["Our DFT code, r²SCAN single point (6 atoms, 96 k-points): 4 s on 4 vCPUs (AMD EPYC).", "Our DFT code, HSE06 single point with band energies (6 atoms, 128 k-points, bands at 3 k-points): 28 s on 16 vCPUs (AMD EPYC).", "Our DFT code, r²SCAN single point with band energies (6 atoms, 245 k-points, bands at 4 k-points): 4 s on 4 vCPUs (AMD EPYC).", "Our DFT code, r²SCAN DFPT Γ-point phonons, permittivity and Born charges with their ground state (6 atoms, 192 k-points, 1,352-point k-mesh for the density and further k-points of its own for the field's response): 36 s on 16 vCPUs (Intel Xeon).", "pydefect, finite-size charge corrections, 10 runs: 2 to 3 s each on 4 vCPUs (AMD EPYC), summing to 21 s.", "Its runs, timed or not, include those on the perfect crystal, and any on an element, but not those behind its hull of competing phases."]}}